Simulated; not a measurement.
{"formula": "Al", "space_group": "Fm-3m", "property": "orbital make-up of the electronic states", "method": {"name": "r²SCAN, with Löwdin's projections of the states", "program": "our DFT code", "known_error": "In our tests on 61 crystals, our DFT code and VASP agreed within 0.05 eV on a centre and 1 point on a share nine times in ten, but another choice of orbitals often changes a share by 10 to 60% of itself, and typically moves a centre by 0.1 eV, or by 0.3 for an early metal's d and 0.7 for a metal's p."}, "notes": ["Our DFT code projects the states on free atoms' orbitals, made orthogonal by Löwdin's method, and our own script averages over energy, so counts and shares are approximate.", "A shell's centre is the mean energy of the middle 80% of its filled states, over all its element's atoms, and its marks are the means around their 10% and 90% points. Its count includes its share of the bonds, so a formally empty shell has one too.", "Energies are from the Fermi level, and states are counted down to −17 eV. A shell may have gaps between its marks, so its centre is a mean and needn't be a level. Weight in a distant band can pull a mark far out, and the centre too.", "Densities of states are of both spins, and are converged to about 5%, except beside narrow peaks and in dips. Those at the Fermi level are averaged over about 0.1 eV, so beside a steep edge they take in its tail.", "The rest of the states lies in shells that aren't named, such as most elements' outer s, or in no orbital, as between the atoms."], "caution": "The crystal's structure or ground state is in some doubt; see the notes after the results.", "values": {"filled_shells": {"Al 3p": {"electrons_per_atom": 2.1, "centre_eV": -4.54, "lower_mark_eV": -9.1, "upper_mark_eV": -0.9}}, "states_at_the_fermi_level_per_eV_per_atom": 0.37, "mean_states_per_eV_per_atom_in_ranges_from_the_fermi_level": {"−1.5 to 0 eV": 0.35, "−0.3 to 0 eV": 0.32, "0 to 0.3 eV": 0.38, "0 to 1.5 eV": 0.39}, "shares_at_the_fermi_level_percent": {"Al 3p": 62, "the rest": 38}, "states_at_the_fermi_level_per_eV_per_atom_of_its_element": {"Al 3p": 0.23}}, "structure": {"cell": {"a": 3.993}, "sites": [["Al", "4a", 0, 0, 0]], "relaxed_in": "r²SCAN", "starting_structure": "a measured one from the Crystallography Open Database"}, "ground_state": {"method": "r²SCAN", "program": "our DFT code", "energy_above_hull_meV_per_atom": 0, "magnetic_order": "none"}, "notes_on_the_results": {"notes": ["Within 1.5 eV of the Fermi level the density of states, per eV and atom and averaged over about 0.1 eV, is highest (0.40) at +0.75 eV. Within 1.5 eV of the Fermi level it is lowest (0.31) at −0.20 eV.", "The remaining notes are on the crystal's structure and ground state.", "Learned potentials relaxed some other structures of this formula and put them higher, and DFT didn't calculate them, so one may still be lower."]}, "run_times": {"this_property": ["Our DFT code, r²SCAN single point with density of states (1 atom, 15×15×15 k-mesh, 28×28×28 k-mesh for the density of states): 4 s on 4 vCPUs (AMD EPYC)."]}}